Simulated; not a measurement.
{"formula": "Ba10LaBi9O30", "space_group": "P-1", "property": "spin–orbit splittings at the band edges", "method": {"name": "r²SCAN with spin–orbit coupling", "program": "dft", "known_error": "In our tests on 11 semiconductors with no atom heavier than tellurium, r²SCAN's split-off energies were typically 5% under the measured ones (in Carrier and Wei, arXiv:cond-mat/0403409), while its gaps are usually too narrow, and its spin splittings have had only one test against measurement (Sakano et al., arXiv:1205.3005)."}, "notes": ["The bands, and so the gap, were made self-consistent with spin–orbit coupling, with no atom moved.", "The crystal has an inversion, which with time reversal keeps every level twofold, so no band's spins are split.", "But for a few atoms, the crystal's cell is nearly 5 copies of a smaller one. The smaller cell's bands and phonon branches are folded into this one's zone, so a gap may be direct, or a state or mode lie at Γ, only by that folding.", "Coordinates of k are in the reciprocal axes of the conventional cell."], "caution": "Some of these results are doubtful; see the notes after them.", "structure": {"cell": {"a": 8.755, "b": 10.663, "c": 10.668, "alpha": 80.21, "beta": 66.13, "gamma": 66.23}, "sites": [["Ba", "2i", 0.0452, 0.3053, 0.1045], ["Ba", "2i", 0.1567, 0.8961, 0.301], ["Ba", "2i", 0.2454, 0.502, 0.5013], ["Ba", "2i", 0.3598, 0.0977, 0.6957], ["Ba", "2i", 0.448, 0.6982, 0.9012], ["La", "1a", 0, 0, 0], ["Bi", "1d", 0.5, 0, 0], ["Bi", "2i", 0.0981, 0.5999, 0.2015], ["Bi", "2i", 0.1992, 0.2003, 0.4003], ["Bi", "2i", 0.3009, 0.7984, 0.5998], ["Bi", "2i", 0.3987, 0.3995, 0.8001], ["O", "2i", 0.008, 0.1971, 0.8624], ["O", "2i", 0.0335, 0.3379, 0.5905], ["O", "2i", 0.0707, 0.7675, 0.6099], ["O", "2i", 0.1329, 0.4343, 0.7825], ["O", "2i", 0.168, 0.8598, 0.8053], ["O", "2i", 0.1973, 0.004, 0.5321], ["O", "2i", 0.2041, 0.3925, 0.2661], ["O", "2i", 0.2306, 0.534, 0.994], ["O", "2i", 0.2767, 0.9617, 0.013], ["O", "2i", 0.3316, 0.6295, 0.1859], ["O", "2i", 0.3607, 0.0669, 0.2075], ["O", "2i", 0.3913, 0.2041, 0.9295], ["O", "2i", 0.405, 0.5924, 0.6653], ["O", "2i", 0.4358, 0.7357, 0.3906], ["O", "2i", 0.4675, 0.1703, 0.4143]], "relaxed_in": "r²SCAN", "starting_structure": "a guess, made by putting other elements into another crystal's structure, and relaxing or resizing it with learned potentials"}, "values": {"r²SCAN_gap_without_the_coupling_eV": 0.75, "r²SCAN_gap_with_the_coupling_eV": 0.68, "valence_top_at": "near k = (0, 0.25, 0.17)", "conduction_bottom_at": "near k = (0.46, 0.33, 0.25)", "valence_spin_splitting_meV": 0, "valence_spin_splitting_coefficient_α_eV_Å": 0, "conduction_spin_splitting_meV": 0, "conduction_spin_splitting_coefficient_α_eV_Å": 0}, "ground_state": {"method": "r²SCAN", "program": "dft", "energy_above_hull_meV_per_atom": 0, "magnetic_order": "none"}, "notes_on_the_results": {"notes": ["In so narrow a gap the coupling may have inverted the bands, which this calculation doesn't check.", "Without the coupling, neither edge is a threefold level that lies clear of the other bands, so no split-off energy is given.", "The remaining notes are on the crystal's structure and ground state.", "At its size, the gap in r²SCAN is typically 20 to 40% too narrow, by our tests, and can be under half the real one."]}, "run_times": {"this_property": ["r²SCAN+SOC single point with band energies (50 atoms, 3×3×3 k-mesh, with a search for the band edges over many further k-points): 2.0 min on 16 vCPUs (AMD EPYC)."]}}